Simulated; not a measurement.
{"formula": "ScPt", "space_group": "Pm-3m", "property": "Bader charges", "method": {"name": "r²SCAN, with Bader's analysis of the density", "program": "our DFT code", "known_error": "In our tests on over 100 crystals, our DFT code's and VASP's mean charges of an element differed by 0.01 e in the median, and by about 0.3 e at most, in perchlorates, where our DFT code's match a calculation with all the electrons."}, "notes": ["A Bader charge is not an oxidation state: in a salt it's usually smaller, and in an alloy it also counts how the atoms share the space.", "Our own script averages the atoms' charges, and gives any maximum of the density on a bond between two like atoms of a non-metal or metalloid to those atoms.", "Electrons between the atoms, as in an electride, count as an atom's unless the density has a maximum there.", "The values leave out spin–orbit coupling.", "The remaining notes are on the crystal's structure and ground state.", "A real form can lie above another if it is made at high pressure or temperature. DFT can also misrank two forms, as r²SCAN puts rutile above anatase, and hcp Co above bcc."], "caution": "The crystal's structure or ground state is in some doubt; see the notes after the results.", "values": {"mean_charges_e": {"Sc": 1.69, "Pt": -1.69}, "mean_basin_volumes_Å3": {"Sc": 10.1, "Pt": 25.4}}, "structure": {"cell": {"a": 3.285}, "sites": [["Sc", "1a", 0, 0, 0], ["Pt", "1b", 0.5, 0.5, 0.5]], "relaxed_in": "r²SCAN", "starting_structure": "a measured one from the Crystallography Open Database"}, "ground_state": {"method": "r²SCAN", "program": "our DFT code", "energy_above_hull_meV_per_atom": 15, "magnetic_order": "none"}, "notes_on_the_results": {"notes": ["The remaining notes are on the crystal's structure and ground state.", "The crystal lies 15 meV per atom above another structure of this formula, one from OQMD in space group Cmcm."]}, "run_times": {"this_property": ["Our DFT code, r²SCAN single point with Bader charges (2 atoms, 5,488 k-points): 3 s on 4 vCPUs (AMD EPYC)."]}}